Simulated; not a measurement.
{"formula": "ZrMn4P2", "space_group": "P4_2/mnm", "property": "Bader charges", "method": {"name": "r²SCAN, with Bader's analysis of the density", "program": "our DFT code", "known_error": "In our tests on over 100 crystals, our DFT code's and VASP's mean charges of an element differed by 0.01 e in the median, and by about 0.3 e at most, in perchlorates, where our DFT code's match a calculation with all the electrons."}, "notes": ["A Bader charge is not an oxidation state: in a salt it's usually smaller, and in an alloy it also counts how the atoms share the space.", "Our own script averages the atoms' charges, and gives any maximum of the density on a bond between two like atoms of a non-metal or metalloid to those atoms.", "Electrons between the atoms, as in an electride, count as an atom's unless the density has a maximum there.", "The remaining notes are on the crystal's structure and ground state.", "r²SCAN can give a metal moments that are too large, or that the real one lacks, and can choose the wrong order."], "structure": {"cell": {"a": 7.019, "c": 3.748}, "sites": [["Zr", "2a", 0, 0, 0], ["Mn", "8i", 0.1564, 0.5899, 0], ["P", "4f", 0.2898, 0.2898, 0]], "relaxed_in": "r²SCAN", "starting_structure": "a calculated one, made by putting other elements into a structure from the Materials Project or the Crystallography Open Database and relaxing it with the learned potential PET-OMat"}, "values": {"mean_charges_e": {"Zr": 1.63, "Mn": 0.31, "P": -1.44}, "mean_basin_volumes_Å3": {"Zr": 13.7, "Mn": 11.1, "P": 17.0}}, "ground_state": {"method": "r²SCAN", "program": "our DFT code", "energy_above_hull_meV_per_atom": 39, "magnetic_order": "antiferromagnetic"}, "run_times": {"this_property": ["Our DFT code, r²SCAN single point with Bader charges (14 atoms, 512 k-points, spin-polarised): 56 s on 16 vCPUs (AMD EPYC)."]}}